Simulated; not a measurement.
{"formula": "TbMoB4", "space_group": "Pbam", "property": "lattice thermal conductivity", "of": {"temperature_K": 300}, "method": {"name": "the phonons' Boltzmann equation with three-phonon, four-phonon and isotope scattering, and wave-like tunnelling between branches, on forces from r²SCAN", "program": "Our DFT code, phono3py 4.13 and FourPhonon 1.3, with our own scripts for the force constants", "known_error": "In our test of r²SCAN near 300 K on 44 crystals that are bonded in three dimensions, it lay typically 13% above single crystals' measured values and 50% above polycrystals', and one in ten was off by a factor of 2."}, "notes": ["The conductivity is a mean over directions, for the perfect lattice as it is at 0 K, whether or not that survives to this temperature.", "The force constants were fitted to the forces in 58 randomly displaced supercells, with Born charges found by perturbation theory in our DFT code with r²SCAN.", "The strongest bonds set the cubic forces' share, which says little of a loosely held atom.", "The carriers' medians are weighted by the heat that each mode carries, and that of the free path needn't be the product of the other two. These medians follow whichever modes still carry the heat, so more scattering can raise them.", "Branches are counted from the lowest at each wavevector.", "The phonons' mesh has 273 wavevectors, and a listed mode's share of the heat is that of all its equivalent wavevectors together. The modes nearest Γ also stand for the longer waves that the mesh misses, so their shares, and those of the lowest frequencies, depend on the mesh.", "Tunnelling between branches is in the conductivity, and is left out of the shares of the heat and of the medians.", "The grains' walls are taken to scatter every phonon. The values by axis within one grain include tunnelling.", "The crystal is taken as perfectly ordered, and any mixing of its elements on one kind of site, as in a solid solution, would usually lower the conductivity, and greatly if their masses differ widely.", "The 4f levels of Tb, which scatter phonons and hold heat in a real crystal, are left out.", "Wavevectors q are in the reciprocal axes of the conventional cell.", "Our tests of these vibrations against measurement had no crystal with a partly filled 4f shell in the core.", "The remaining notes are on the crystal's structure and ground state.", "Tb is calculated as trivalent, with its 4f electrons held in the core, so their moment and levels are left out. Its PAW file is pslibrary's, regenerated with an added f projector that was set by agreement with VASP.", "In an intermetallic compound, boride, carbide or silicide of a transition metal, the gap in r²SCAN can be too wide as well as too narrow."], "structure": {"cell": {"a": 6.028, "b": 11.65, "c": 3.631}, "sites": [["Tb", "4g", 0.1269, 0.1496, 0], ["Mo", "4g", 0.1283, 0.4171, 0], ["B", "4h", 0.0243, 0.693, 0.5], ["B", "4h", 0.1137, 0.5472, 0.5], ["B", "4h", 0.1342, 0.9681, 0.5], ["B", "4h", 0.2146, 0.8142, 0.5]], "relaxed_in": "r²SCAN", "starting_structure": "a calculated one from the Materials Project"}, "values": {"conductivity_W_per_m_K": 33, "conductivity_by_axis_W_per_m_K": {"a": 31, "b": 30, "c": 40}, "isotopically_pure_conductivity_W_per_m_K": 35, "conductivity_in_100_nm_grains_W_per_m_K": 11, "conductivity_by_axis_within_one_100_nm_grain_W_per_m_K": {"a": 11, "b": 9.4, "c": 12}, "frequency_below_which_heat_is_carried_in_100_nm_grains_cm-1": {"50%": 112, "90%": 381}, "percent_of_heat_by_the_lowest_three_branches_in_100_nm_grains": 52, "lattice_thermal_diffusivity_mm2_per_s": 13, "isochoric_heat_capacity_MJ_per_m3_K": 2.56, "heat_carriers": {"median_free_path_nm": 250, "median_speed_km_per_s": 4.3, "median_lifetime_ps": 53, "percent_of_heat_capacity_that_carries_half_the_heat": 0.54}, "frequency_below_which_heat_is_carried_cm-1": {"50%": 83, "90%": 140}, "percent_of_heat_by_frequency_cm-1": {"0 to 50": 11, "50 to 75": 33, "75 to 100": 21, "100 to 125": 18, "125 to 150": 8, "150 to 175": 2, "175 to 200": 1, "200 to 225": 1, "over 225": 4}, "percent_of_heat_by_branch": {"1": 24, "2": 22, "3": 29, "4": 4, "5": 7, "6": 2, "7 to 72": 12}, "modes_that_carry_the_most_heat": [{"branch": 3, "at": "q = (0, 0, 1/13)", "equivalent_wavevectors": 2, "frequency_cm-1": 51, "speed_km_per_s": 7.0, "lifetime_ps": 340, "percent_of_heat": 8.9}, {"branch": 1, "at": "q = (1/7, 0, 1/13)", "equivalent_wavevectors": 4, "frequency_cm-1": 50, "speed_km_per_s": 4.5, "lifetime_ps": 170, "percent_of_heat": 3.5}, {"branch": 2, "at": "q = (1/7, 0, 0)", "equivalent_wavevectors": 2, "frequency_cm-1": 41, "speed_km_per_s": 5.0, "lifetime_ps": 220, "percent_of_heat": 3.4}, {"branch": 3, "at": "q = (0, 1/3, 0)", "equivalent_wavevectors": 2, "frequency_cm-1": 72, "speed_km_per_s": 6.8, "lifetime_ps": 84, "percent_of_heat": 3.3}, {"branch": 2, "at": "q = (0, 1/3, 0)", "equivalent_wavevectors": 2, "frequency_cm-1": 49, "speed_km_per_s": 4.8, "lifetime_ps": 150, "percent_of_heat": 2.9}, {"branch": 3, "at": "q = (1/7, 0, 0)", "equivalent_wavevectors": 2, "frequency_cm-1": 61, "speed_km_per_s": 7.2, "lifetime_ps": 85, "percent_of_heat": 2.8}, {"branch": 1, "at": "q = (0, 1/3, 1/13)", "equivalent_wavevectors": 4, "frequency_cm-1": 56, "speed_km_per_s": 4.4, "lifetime_ps": 110, "percent_of_heat": 2.7}, {"branch": 1, "at": "q = (1/7, 1/3, 1/13)", "equivalent_wavevectors": 8, "frequency_cm-1": 67, "speed_km_per_s": 4.2, "lifetime_ps": 64, "percent_of_heat": 2.4}], "heat_capacity_weighted_anharmonic_linewidth_percent_of_frequency": 0.37, "cubic_forces_at_classical_thermal_displacements_percent_of_harmonic": 12, "four_phonon_percent_of_heat_carrying_phonons_scattering": 2, "tunnelling_percent_of_conductivity": 1}, "ground_state": {"method": "r²SCAN", "program": "our DFT code", "energy_above_hull_meV_per_atom": 0, "magnetic_order_without_4f_moments": "none"}, "notes_on_the_results": {"notes": ["The conductivity would be 2% higher without four-phonon scattering, and 1% lower in the relaxation-time approximation.", "Our own correction for the longest sound waves, which phono3py's mesh samples poorly, gives 19% of the conductivity.", "By the fitted force constants, the lowest optical mode at Γ is 109 cm⁻¹, moving the atoms mostly along a, with 72% of its kinetic energy on Tb and 23% on Mo; and the lowest mode of the waves that double the cell, at q = (0, 1/2, 0), is 70 cm⁻¹, moving the atoms mostly along a, with 62% of its kinetic energy on Tb, 27% on Mo and 10% on B. A mode can be low because its atoms are heavy, so these shares needn't show which atom is held most loosely.", "A separate calculation of its harmonic spectrum, by frozen waves, found no imaginary mode at its own wavevectors."]}, "run_times": {"this_property": ["Drawing of randomly displaced supercells: 3 s on 4 vCPUs (Intel Xeon).", "Our DFT code, r²SCAN single point, 62 runs: from 13 s (72 atoms, 24 k-points) to 96 s (120 atoms, 36 k-points) on 16 vCPUs, summing to 36 min.", "Our DFT code, r²SCAN DFPT permittivity and Born charges with their ground state (24 atoms, 162 k-points, 400-point k-mesh for the field's response in a reduced basis): 8.6 min on 16 vCPUs (Intel Xeon).", "Our DFT code, r²SCAN DFPT permittivity and Born charges with their ground state (24 atoms, 616 k-points, 9,504-point k-mesh for the field's response in a reduced basis): 24 min on 32 vCPUs (Intel Xeon).", "phono3py and FourPhonon, phonon Boltzmann transport with three-phonon scattering and randomly sampled four-phonon processes, after a fit of force constants to given forces (24 atoms, 273 three-phonon q-points): 3.3 min on 16 vCPUs (AMD EPYC).", "Together these used 25 vCPU-hours."]}}